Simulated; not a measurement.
{"molecule": "VOCl", "what": "How chlorooxovanadium ionises, takes up an electron and breaks into ions, in the gas", "formula": "ClOV", "about": "Each species is calculated as one molecule in vacuum, in its lowest form found. Molecules are chosen to fill series, and some have never been made.", "series": ["The ions of MOCl, in the gas", "The ions of V(O)X, in the gas", "The ions of VOₙCl, in the gas", "The ions of VOClₙ, in the gas", "Ions by the loss of O from MOCl, in the gas", "Ions by the loss of O from V(O)X, in the gas", "Ions by the loss of O from VOClₙ, in the gas", "Ions by the loss of Cl from MOCl, in the gas", "Ions by the loss of X from V(O)X, in the gas", "Ions by the loss of Cl from VOₙCl, in the gas", "Ions by the loss of Cl from VOClₙ, in the gas"], "method": {"program": "PySCF 2.15.1, with density fitting. Our own code converges most of its orbitals, by direct minimisation, moves the atoms, and does some of its sums in a faster order.", "structures": "Relaxed in ωB97X-D3(BJ) and def2-TZVP (def2-SVP on C and H past 12 atoms), with core potentials beyond Kr, and with diffuse s and p functions for an anion. Differences of its forces gave the harmonic vibrations. Hirshfeld's charges and spins rest on spherical, spin-restricted Hartree–Fock atoms in their ground configurations, with fractional fillings.", "search": "A neutral's shapes, conformers and spins were searched with the learned potential OrbMol-v2, and then with DFT. Each ion was relaxed in its likely spins, first in def2-SVP, from the neutral's structure, from forms that the potential proposed and, with up to 8 atoms, from stretched and bent ones. It's the lowest form that any start reached, even if its bonds changed. Other isomers weren't searched for, and may lie lower.", "energies": "Differences of single points on those structures, with all electrons and scalar relativity (X2C), in x2c-TZVPPall with diffuse s, p and d functions (on H, x2c-TZVPall with a diffuse s). Each electronic state is the lowest found in ωB97X-D3(BJ), and the other methods start from it. Open shells are unrestricted, and so is a singlet where that was found to lower it. The main method is ωB97M-V, whose VV10 term is added after convergence, and B2GP-PLYP is a double hybrid. Each species has the spin that is lowest in ωB97M-V, unless all three other functionals put another lower. PBE0, and r²SCAN more so, tend to spread a hole or an extra electron too widely, which makes such ions too stable. An anion counts only if it holds its electron, in ωB97M-V and at its own structure, since the energy of one that doesn't depends on the basis.", "CCSD(T)": "On BHandHLYP's determinant of the same state, in x2c-QZVPPall with diffuse s to f functions (on H, x2c-TZVPPall with diffuse s and p). The empty orbitals are cut to the natural ones with fillings over about 10⁻⁴, and MP2 adds the rest. The valence is correlated, with the outer core of groups 1 to 12 and the filled d shell of groups 13 and 14. It isn't extrapolated to a complete basis.", "shared_terms": "Every method's value includes the same spin–orbit shift, from two-component X2C with Boettger's screening, in a split-valence basis, with 30% exact and 70% non-collinear Slater exchange, whose spin part is scaled where a transition metal's spin would otherwise change. In tests that scaling itself lowered a state by up to 0.14 eV (2% of an ionisation energy), and which states had it isn't recorded. The shift can also miss much of a degenerate level's lowering, which matters most in small radicals of heavy metals. Adiabatic values and thresholds are for 0 K, with the same unscaled zero-point energies. Vertical ones have none. An affinity is positive where the anion lies below the neutral.", "neutrals_whose_search_was_refined_in_PBE0-D3(BJ)_in_dft": ["VCl"]}, "checks_against_measurements": ["On 24 measured vertical ionisation energies of transition metals' compounds (d⁰ and d¹⁰ halides and oxides, metallocenes and two carbonyls), ωB97M-V is off by a mean of 0.22 eV (2.3%), which passes the limit of 5% that was set beforehand, as do its trends. It had no case like this one, so this counts as unchecked.", "On 23 measured adiabatic ionisation energies of transition metals' compounds (small oxides, carbonyls, Cp compounds and three monofluorides), ωB97M-V is off by a mean of 0.22 eV (2.9%), which passes the limit of 5% that was set beforehand, as do its trends. It had no case like this one, so this counts as unchecked.", "On 36 measured adiabatic electron affinities of transition metals' compounds (mostly oxides and carbonyls, with only two halides), ωB97M-V is off by a mean of 0.20 eV (9.8%), which passes the limit of 12% that was set beforehand, as do its trends. It had no case like this one, so this counts as unchecked.", "On 14 measured vertical detachment energies (two thirds of them of metal halides' closed-shell anions), ωB97M-V is off by a mean of 0.13 eV (2.7%), but that is too few to judge. It gave no value for 1 more. Its mean signed error is -2.0%, and its largest is 0.22 eV. Its differences between related molecules are 17% off, and 5 of the 5 that are clearly not zero have the right sign. The other methods' mean errors are PBE0-D3(BJ) 11.1% on 14, r²SCAN-D4 15.0% on 14, B2GP-PLYP-D3(BJ) 5.4% on 14, CCSD(T) 1.2% on 14.", "On 16 measured thresholds of dissociative ionisation (of halomethanes, three hydrides and three carbonyls), ωB97M-V is off by a mean of 0.25 eV (2.1%), which passes the limit of 3% that was set beforehand, as do its trends. It had no case like this one, so this counts as unchecked.", "Vertical affinities and the other thresholds have no check of their own."], "check_of_the_search": "120 of these molecules, of up to 25 atoms, were drawn at random and calculated again from other starts, with twice the search. Of 63 main-group ones, 59 kept their ionisation energies and adiabatic affinity within 0.05 eV (about 0.5% of an ionisation energy), and in 1 a value changed by over 0.2 eV or only one search found the ion. Of 57 with a transition metal, 54 kept their ionisation energies and adiabatic affinity within 0.05 eV (about 0.5% of an ionisation energy), and in none a value changed by over 0.2 eV or only one search found the ion.", "check_in_a_second_code": "Psi4 1.11 repeated ωB97M-V's single points for 56 small molecules drawn at random, from its own first guess and with no search for the electronic state. Of 99 adiabatic ionisation energies and affinities, 88 agree within 0.02 eV (about 0.2% of an ionisation energy, or 1% of an affinity), and 9 differ by over 0.1 eV. In 8 of those Psi4's total energies are the higher, as they would be if it stopped in a higher state. The median difference is 0.3 meV. ", "doubts": ["Some of these results are doubtful; see the notes after them."], "ionisation": {"vertical_ionisation_energy": {"eV": {"ωB97M-V": 9.5, "PBE0-D3(BJ)": 9.43, "r²SCAN-D4": 9.01, "B2GP-PLYP-D3(BJ)": 9.77, "CCSD(T)": 9.2}, "agreement": "They agree on its sign, and span 0.76 eV (8% of ωB97M-V's).", "of_which_eV": {"spin–orbit": 0.0}}, "adiabatic_ionisation_energy": {"eV": {"ωB97M-V": 8.91, "PBE0-D3(BJ)": 8.84, "r²SCAN-D4": 8.43, "B2GP-PLYP-D3(BJ)": 8.55, "CCSD(T)": 8.66}, "agreement": "They agree on its sign, and span 0.48 eV (5% of ωB97M-V's).", "of_which_eV": {"zero-point": 0.02, "spin–orbit": 0.0}}, "the_ion's_relaxation_from_the_neutral's_structure_in_ωB97M-V_eV": -0.62, "the_orbital_that_is_emptied_in_ωB97M-V": {"percent_on": {"V 3d": 94}, "rms_radius_Å": 1.0, "without_that_electron_it_is_a": "doublet"}}, "attachment": {"vertical_electron_affinity": {"eV": {"ωB97M-V": 1.55, "PBE0-D3(BJ)": 1.7, "r²SCAN-D4": 1.81, "B2GP-PLYP-D3(BJ)": 1.51, "CCSD(T)": 1.6}, "agreement": "They agree on its sign, and span 0.30 eV (19% of ωB97M-V's).", "of_which_eV": {"spin–orbit": 0.0}}, "adiabatic_electron_affinity": {"eV": {"ωB97M-V": 1.7, "PBE0-D3(BJ)": 1.82, "r²SCAN-D4": 1.96, "B2GP-PLYP-D3(BJ)": 1.65, "CCSD(T)": 1.75}, "agreement": "They agree on its sign, and span 0.31 eV (18% of ωB97M-V's).", "of_which_eV": {"zero-point": 0.01, "spin–orbit": 0.0}}, "anion's_vertical_detachment_energy": {"eV": {"ωB97M-V": 1.82, "PBE0-D3(BJ)": 1.94, "r²SCAN-D4": 2.02, "B2GP-PLYP-D3(BJ)": 1.72, "CCSD(T)": 1.81}, "agreement": "They agree on its sign, and span 0.30 eV (16% of ωB97M-V's).", "of_which_eV": {"spin–orbit": 0.0}}, "the_ion's_relaxation_from_the_neutral's_structure_in_ωB97M-V_eV": -0.14, "the_extra_electron's_orbital_in_the_relaxed_anion_in_ωB97M-V": {"percent_on": {"V 4s": 52, "V 3d": 29, "O 2p": 8, "beyond the free atoms' filled and partly filled shells": 10}, "rms_radius_Å": 1.9, "without_that_electron_it_is_a": "triplet"}}, "breaking": {"a_threshold_is": "The least energy that an electron has to bring, for two parts at rest in their lowest forms. An ion can appear later than that, since no barrier or rate of breaking is calculated, and attachment happens only at the molecule's resonances, which aren't calculated either. A negative threshold means that the step gives out energy. To break a bond into neutrals or an ion pair, an electron usually has to excite the molecule first, which can take several eV more than the energy given. Only the breaks that are listed were calculated, and another, such as one within a ligand or the loss of H2 or HX, may need less.", "breaks": [{"parts": [{"species": "VCl", "name": "vanadium monochloride", "spins": {"VCl": "quintet", "VCl⁺": "quartet", "VCl⁻": "quartet"}, "in_ωB97M-V_eV": {"adiabatic ionisation energy": 7.39, "adiabatic electron affinity": 1.17}}, {"species": "O", "name": "oxygen atom", "spins": {"O": "triplet", "O⁺": "quartet", "O⁻": "doublet"}, "in_ωB97M-V_eV": {"adiabatic ionisation energy": 13.79, "adiabatic electron affinity": 1.47}}], "thresholds": [{"bond dissociation energy at 0 K": "VOCl → VCl + O", "eV": {"ωB97M-V": 6.31, "PBE0-D3(BJ)": 6.21, "r²SCAN-D4": 6.46, "B2GP-PLYP-D3(BJ)": 6.69, "CCSD(T)": 6.8}, "agreement": "They agree on its sign, and span 0.59 eV (9% of ωB97M-V's).", "of_which_eV": {"zero-point": -0.07, "spin–orbit": 0.0}}, {"dissociative ionisation": "e⁻ + VOCl → VCl⁺ + O + 2 e⁻", "eV": {"ωB97M-V": 13.7, "PBE0-D3(BJ)": 13.7, "r²SCAN-D4": 14.03, "B2GP-PLYP-D3(BJ)": 14.05, "CCSD(T)": 14.15}, "agreement": "They agree on its sign, and span 0.45 eV (3% of ωB97M-V's).", "of_which_eV": {"zero-point": -0.07, "spin–orbit": 0.0}, "dissociation_energy_of_VOCl⁺_into_these_in_ωB97M-V_eV": 4.79}, {"dissociative ionisation": "e⁻ + VOCl → VCl + O⁺ + 2 e⁻", "eV": {"ωB97M-V": 20.09, "PBE0-D3(BJ)": 20.04, "r²SCAN-D4": 20.15, "B2GP-PLYP-D3(BJ)": 20.34, "CCSD(T)": 20.31}, "agreement": "They agree on its sign, and span 0.30 eV (1% of ωB97M-V's).", "of_which_eV": {"zero-point": -0.07, "spin–orbit": 0.0}, "dissociation_energy_of_VOCl⁺_into_these_in_ωB97M-V_eV": 11.18}, {"dissociative attachment": "e⁻ + VOCl → VCl⁻ + O", "eV": {"ωB97M-V": 5.14, "PBE0-D3(BJ)": 5.26, "r²SCAN-D4": 5.6, "B2GP-PLYP-D3(BJ)": 5.55, "CCSD(T)": 5.51}, "agreement": "They agree on its sign, and span 0.46 eV (9% of ωB97M-V's).", "of_which_eV": {"zero-point": -0.08, "spin–orbit": 0.0}, "dissociation_energy_of_VOCl⁻_into_these_in_ωB97M-V_eV": 6.84}, {"dissociative attachment": "e⁻ + VOCl → VCl + O⁻", "eV": {"ωB97M-V": 4.84, "PBE0-D3(BJ)": 4.84, "r²SCAN-D4": 4.97, "B2GP-PLYP-D3(BJ)": 5.31, "CCSD(T)": 5.41}, "agreement": "They agree on its sign, and span 0.57 eV (12% of ωB97M-V's).", "of_which_eV": {"zero-point": -0.07, "spin–orbit": 0.0}, "dissociation_energy_of_VOCl⁻_into_these_in_ωB97M-V_eV": 6.53}, {"ion pair": "e⁻ + VOCl → VCl⁺ + O⁻ + e⁻", "eV": {"ωB97M-V": 12.23, "PBE0-D3(BJ)": 12.33, "r²SCAN-D4": 12.54, "B2GP-PLYP-D3(BJ)": 12.68, "CCSD(T)": 12.76}, "agreement": "They agree on its sign, and span 0.53 eV (4% of ωB97M-V's).", "of_which_eV": {"zero-point": -0.07, "spin–orbit": 0.0}}]}, {"parts": [{"species": "VO", "name": "vanadium monoxide", "spins": {"VO": "quartet", "VO⁺": "triplet", "VO⁻": "triplet"}, "in_ωB97M-V_eV": {"adiabatic ionisation energy": 7.2, "adiabatic electron affinity": 1.14}}, {"species": "Cl", "name": "chlorine atom", "spins": {"Cl": "doublet", "Cl⁺": "triplet", "Cl⁻": "singlet"}, "in_ωB97M-V_eV": {"adiabatic ionisation energy": 12.99, "adiabatic electron affinity": 3.59}}], "thresholds": [{"bond dissociation energy at 0 K": "VOCl → VO + Cl", "eV": {"ωB97M-V": 4.53, "PBE0-D3(BJ)": 4.29, "r²SCAN-D4": 4.28, "B2GP-PLYP-D3(BJ)": 4.43, "CCSD(T)": 4.45}, "agreement": "They agree on its sign, and span 0.25 eV (6% of ωB97M-V's).", "of_which_eV": {"zero-point": -0.03, "spin–orbit": -0.04}}, {"dissociative ionisation": "e⁻ + VOCl → VO⁺ + Cl + 2 e⁻", "eV": {"ωB97M-V": 11.73, "PBE0-D3(BJ)": 11.75, "r²SCAN-D4": 11.88, "B2GP-PLYP-D3(BJ)": 11.65, "CCSD(T)": 11.73}, "agreement": "They agree on its sign, and span 0.23 eV (2% of ωB97M-V's).", "of_which_eV": {"zero-point": -0.02, "spin–orbit": -0.04}, "dissociation_energy_of_VOCl⁺_into_these_in_ωB97M-V_eV": 2.82}, {"dissociative ionisation": "e⁻ + VOCl → VO + Cl⁺ + 2 e⁻", "eV": {"ωB97M-V": 17.51, "PBE0-D3(BJ)": 17.27, "r²SCAN-D4": 17.3, "B2GP-PLYP-D3(BJ)": 17.32, "CCSD(T)": 17.35}, "agreement": "They agree on its sign, and span 0.24 eV (1% of ωB97M-V's).", "of_which_eV": {"zero-point": -0.03, "spin–orbit": -0.01}, "dissociation_energy_of_VOCl⁺_into_these_in_ωB97M-V_eV": 8.61}, {"dissociative attachment": "e⁻ + VOCl → VO⁻ + Cl", "eV": {"ωB97M-V": 3.39, "PBE0-D3(BJ)": 3.37, "r²SCAN-D4": 3.42, "B2GP-PLYP-D3(BJ)": 3.47, "CCSD(T)": 3.25}, "agreement": "They agree on its sign, and span 0.22 eV (6% of ωB97M-V's).", "of_which_eV": {"zero-point": -0.04, "spin–orbit": -0.04}, "dissociation_energy_of_VOCl⁻_into_these_in_ωB97M-V_eV": 5.09}, {"dissociative attachment": "e⁻ + VOCl → VO + Cl⁻", "eV": {"ωB97M-V": 0.94, "PBE0-D3(BJ)": 0.77, "r²SCAN-D4": 0.7, "B2GP-PLYP-D3(BJ)": 0.92, "CCSD(T)": 0.93}, "agreement": "They agree on its sign, and span 0.24 eV (26% of ωB97M-V's).", "of_which_eV": {"zero-point": -0.03, "spin–orbit": 0.0}, "dissociation_energy_of_VOCl⁻_into_these_in_ωB97M-V_eV": 2.64}, {"ion pair": "e⁻ + VOCl → VO⁺ + Cl⁻ + e⁻", "eV": {"ωB97M-V": 8.14, "PBE0-D3(BJ)": 8.23, "r²SCAN-D4": 8.3, "B2GP-PLYP-D3(BJ)": 8.15, "CCSD(T)": 8.21}, "agreement": "They agree on its sign, and span 0.16 eV (2% of ωB97M-V's).", "of_which_eV": {"zero-point": -0.02, "spin–orbit": 0.0}}]}], "notes": ["In ωB97M-V the lowest dissociative ionisation here is e⁻ + VOCl → VO⁺ + Cl + 2 e⁻, at 11.73 eV. It's the lowest in the other methods too.", "In ωB97M-V the lowest dissociative attachment here is e⁻ + VOCl → VO + Cl⁻, at 0.94 eV. It's the lowest in the other methods too."]}, "structures": [{"species": "VOCl", "spin": "triplet", "⟨S²⟩_in_ωB97M-V": 2.03, "spins_relaxed": ["singlet", "triplet"], "electronic_energies_of_other_low_spins_over_this_one_eV": {"singlet": {"ωB97M-V": 0.42, "PBE0-D3(BJ)": 0.34, "r²SCAN-D4": 0.18, "B2GP-PLYP-D3(BJ)": 0.33, "note": "This is a mixture of spins (⟨S²⟩ is 1.00 in ωB97M-V), so the pure singlet's gap may differ much. It's probably about twice as large."}}, "starts_relaxed": {"by the learned potential": 14, "by DFT": 10}, "in_ωB97X-D3(BJ)": {"parts": [{"part": "V", "count": 1, "Hirshfeld_charge_e": 0.67, "Hirshfeld_spin": 2.13}, {"part": "O", "count": 1, "distances_Å": {"V–O": 1.571}, "Hirshfeld_charge_e": -0.37, "Hirshfeld_spin": -0.15}, {"part": "Cl", "count": 1, "distances_Å": {"V–Cl": 2.265}, "Hirshfeld_charge_e": -0.29, "Hirshfeld_spin": 0.02}], "angles_degrees": {"Cl–V–O": [150]}, "zero_point_energy_eV": 0.099, "harmonic_wavenumbers_cm⁻¹": "88 401 1108", "atoms_Å": "V 0.000 0.000 0.000; O -0.506 -1.444 -0.354; Cl 1.640 1.360 0.768"}}, {"species": "VOCl⁺", "spin": "doublet", "⟨S²⟩_in_ωB97M-V": 0.77, "spins_relaxed": ["doublet", "quartet"], "starts_relaxed": {"by the learned potential": 24, "by DFT": 9}, "in_ωB97X-D3(BJ)": {"parts": [{"part": "V", "count": 1, "Hirshfeld_charge_e": 1.11, "Hirshfeld_spin": 1.06}, {"part": "O", "count": 1, "distances_Å": {"V–O": 1.513}, "Hirshfeld_charge_e": -0.13, "Hirshfeld_spin": -0.12}, {"part": "Cl", "count": 1, "distances_Å": {"V–Cl": 2.1}, "Hirshfeld_charge_e": 0.02, "Hirshfeld_spin": 0.06}], "angles_degrees": {"Cl–V–O": [116]}, "zero_point_energy_eV": 0.122, "harmonic_wavenumbers_cm⁻¹": "216 536 1222", "atoms_Å": "V 0.000 0.000 0.000; O 0.076 -1.502 -0.166; Cl 1.729 0.930 0.744"}}, {"species": "VOCl⁻", "spin": "quartet", "⟨S²⟩_in_ωB97M-V": 3.78, "spins_relaxed": ["doublet", "quartet"], "electronic_energies_of_other_low_spins_over_this_one_eV": {"doublet": {"ωB97M-V": 0.4, "PBE0-D3(BJ)": 0.58, "r²SCAN-D4": 0.56, "B2GP-PLYP-D3(BJ)": 0.47, "note": "This is a mixture of spins (⟨S²⟩ is 1.70 in ωB97M-V), so the pure doublet's gap may differ much."}}, "starts_relaxed": {"by the learned potential": 40, "by DFT": 16}, "in_ωB97X-D3(BJ)": {"parts": [{"part": "V", "count": 1, "Hirshfeld_charge_e": -0.04, "Hirshfeld_spin": 3.04}, {"part": "O", "count": 1, "distances_Å": {"V–O": 1.627}, "Hirshfeld_charge_e": -0.53, "Hirshfeld_spin": -0.09}, {"part": "Cl", "count": 1, "distances_Å": {"V–Cl": 2.343}, "Hirshfeld_charge_e": -0.43, "Hirshfeld_spin": 0.04}], "angles_degrees": {"Cl–V–O": [142]}, "zero_point_energy_eV": 0.086, "harmonic_wavenumbers_cm⁻¹": "116 325 948", "atoms_Å": "V 0.000 0.000 0.000; O -0.378 -1.559 -0.272; Cl 1.737 1.369 0.775"}}], "notes_on_the_results": {"doubts": ["ωB97M-V is 0.57 eV from CCSD(T) for e⁻ + VOCl → VCl + O⁻ (and over 0.35 eV for 4 more thresholds), so the main value is unsure.", "CCSD(T) is unsure, since its triples move it by 0.98 eV for e⁻ + VOCl → VCl + O⁺ + 2 e⁻ (and over 0.6 eV for 5 more thresholds).", "In r²SCAN-D4, VOCl⁺ slid away from the electronic state that it started in.", "In the reference determinant of CCSD(T), VO⁻ is a mixture of spins (⟨S²⟩ is 2.18, against 2.00 for a pure triplet), which makes CCSD(T) and B2GP-PLYP-D3(BJ) less sure.", "In the reference determinant of B2GP-PLYP-D3(BJ), VOCl⁺ at the neutral's structure is a mixture of spins (⟨S²⟩ is 1.19, against 0.75 for a pure doublet), which makes B2GP-PLYP-D3(BJ) less sure.", "In B2GP-PLYP-D3(BJ), VOCl⁺ at the neutral's structure slid away from the electronic state that it started in."]}, "run_times": ["search over shapes, conformers and spins, with the learned potential OrbMol-v2, 2 runs (2 to 3 atoms): 11 to 14 s each on 4 vCPUs (AMD EPYC).", "ωB97X-D3(BJ) relaxations of a neutral species, with its vibrations, and its single points in four functionals and with spin–orbit coupling, and its ions at that structure, its Hartree–Fock orbitals and its dipole in small fields, in PySCF, 5 runs (1 to 3 atoms): 20 to 457 s each on 4 vCPUs (AMD EPYC).", "CCSD(T) in a quadruple-zeta basis, in PySCF, 3 runs (3 atoms): 131 to 763 s each on 8 vCPUs (AMD EPYC, Intel Xeon).", "search over the ions' shapes, conformers and spins, with the learned potential OrbMol-v2 (3 atoms): 18 s on 4 vCPUs (AMD EPYC).", "ωB97X-D3(BJ) relaxations of a cation, with its vibrations, and its single points in four functionals and with spin–orbit coupling, in PySCF, 5 runs (1 to 3 atoms): 7 to 314 s each on 4 vCPUs (AMD EPYC).", "ωB97X-D3(BJ) relaxations of an anion, with its vibrations, and its single points in four functionals and with spin–orbit coupling, in PySCF, 5 runs (1 to 3 atoms): 10 to 523 s each on 4 vCPUs (AMD EPYC).", "CCSD(T) in a quadruple-zeta basis, in PySCF, 12 runs (1 to 2 atoms): 5 to 244 s each on 4 vCPUs (AMD EPYC, Intel Xeon)."]}